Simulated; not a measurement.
{"formula": "Gd2V2O7", "space_group": "C2", "property": "refractive index and optical absorption", "method": {"name": "r²SCAN+U by independent particles, moved to HSE06's gap, without excitons, local fields, phonons or spin–orbit coupling", "program": "dft", "known_error": "We have no test on magnets, and in our tests on 54 other crystals with direct gaps over 1.2 eV, it missed the refractive index measured below the gap by 3% on average."}, "notes": ["HSE06 can hold up moments and open a false gap in a compound that is really a metal, as many with one d electron or a mixed valence are.", "The onsets share the error of HSE06's gap. In our tests on 44 magnetic insulators of 3d metals, HSE06 missed the measured gap, mostly an edge of absorption, by 0.7 eV on average, and was usually too wide.", "Coordinates of k are in the reciprocal axes of the conventional cell.", "The remaining notes are on the crystal's structure and ground state.", "The crystal's structure is within 0.1 Å of space group C2/m.", "In our tests on oxides, the gap in r²SCAN with a U missed measured ones by 0.5 eV on average, and was about as often too wide as too narrow.", "r²SCAN+U can choose the wrong magnetic order, or give one to a crystal that really has none.", "With a U, an order of the d orbitals can distort a crystal far more than it really does."], "caution": "Some of these results are doubtful; see the notes after them.", "values": {"refractive_index_at_long_wavelengths": 2.17, "electronic_permittivity": 4.71, "refractive_index_at_589_nm": 2.48, "refractive_index_at_589_nm_by_polarisation": {"along b": 2.04, "at 26° from c": 2.07, "at 15° from a": 3.16}, "birefringence_at_long_wavelengths": 0.532, "birefringence_at_589_nm": 1.114, "abbe_number": null, "onset_of_direct_absorption_at_1_per_μm_eV": 2.59, "onset_above_band_gap_eV": 0.19, "onset_of_direct_absorption_at_10_per_μm_eV": 2.63, "direct_absorption_at_589_nm_per_μm": 0, "efficiency_of_an_ideal_solar_cell_0.5_μm_thick_by_direct_absorption_percent": 8.3}, "structure": {"cell": {"a": 6.91, "b": 9.417, "c": 5.131, "beta": 101.19}, "sites": [["Gd", "2a", 0, 0, 0], ["Gd", "2a", 0, 0.3843, 0], ["V", "4c", 0.236, 0.6909, 0.4077], ["O", "2b", 0, 0.6897, 0.5], ["O", "4c", 0.0931, 0.1941, 0.2782], ["O", "4c", 0.2339, 0.5359, 0.2084], ["O", "4c", 0.236, 0.8526, 0.2179]], "relaxed_in": "r²SCAN+U (U = 1 eV on V)", "starting_structure": "a calculated one from the Alexandria database"}, "ground_state": {"method": "r²SCAN+U", "program": "dft", "energy_above_hull_meV_per_atom": 114, "magnetic_order": "ferrimagnetic", "kind_of_order_is_decided_in_this_method": false}, "notes_on_the_results": {"notes": ["Every transition is moved up by 1.68 eV, which makes the least direct gap 2.57 eV, as in HSE06. The band gap in HSE06 is 2.40 eV, and without phonons nothing is absorbed between the two.", "The transition across r²SCAN+U's least direct gap, at a point near k = (0.82, 0, −0.39), is weak: its Kane energy 2|p|²/m is 0.02 eV, as a mean over polarisations. No transition at that point up to 3.0 eV higher has a mean Kane energy of 1 eV. But absorption is strong just above that gap, so the transition across the least direct gap doesn't describe the edge.", "The polarisations' onsets lie close together: their spread, from where one reaches 1 per μm to where all do, is 0.03 eV.", "Up to 10 eV, the mean ε₂, smoothed, has peaks of 12 at 2.8 eV, 0.92 at 3.9 eV and 4.4 at 7.7 eV.", "The mean index rises by 0.8905 from 656 to 486 nm, for an Abbe number of 1.7, which doesn't count, since the crystal absorbs at or near those wavelengths.", "Sunlight (AM1.5G) offers 7.6 mA/cm² above the band gap of 2.40 eV, of which a film 500 nm thick on a mirror, with no reflection at its front, absorbs 4.3 by direct transitions. With only the radiative loss of a perfect absorber with that gap, a film's efficiency would be 8.3%. That is as uncertain as the absorption near the edge.", "The shift exceeds the gap that it corrects, so the strength of the absorption near the edge is uncertain. Where that absorption is strong, the index is uncertain too, even at long wavelengths. In a magnet one shift for all transitions is crude, and those within an ion's own shell, which colour many such crystals, are missing. r²SCAN+U misplaces the f levels of Gd, so the transitions from or to them are unreliable.", "The remaining notes are on the crystal's structure and ground state.", "The crystal's relaxation began in space group C2/m with 11 atoms in the primitive cell, and didn't keep that symmetry.", "Another structure of this formula, one from the Materials Project in space group Fd-3m, lies 53 meV per atom below the crystal.", "The magnetic order is undecided, since the lowest states are too close to rank with confidence.", "The gap depends on the order: in r²SCAN+U and on the same k-points, another state, with opposed spins and no net moment, has a gap that is 0.16 eV wider."]}, "run_times": {"this_property": ["HSE06 single point with band energies (11 atoms, 48 k-points, bands at 7 k-points, spin-polarised): 62 s on 16 vCPUs (AMD EPYC).", "r²SCAN+U single point with independent-particle optics, 2 runs (11 atoms, 240 k-points, spin-polarised): 77 s (1 k-point for the optics, 49 empty bands) and 8.0 min (69 empty bands) on 16 vCPUs (AMD EPYC).", "Together these used 2.8 vCPU-hours."]}}